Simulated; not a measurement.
{"formula": "NaCaGeBr5", "space_group": "C2/c", "property": "refractive index and optical absorption", "method": {"name": "r²SCAN+rVV10 by independent particles, moved to HSE06's gap, without excitons, local fields, phonons or spin–orbit coupling", "program": "dft", "known_error": "In our tests on 54 crystals with direct gaps over 1.2 eV, it missed the refractive index measured below the gap by 3% on average, while Abbe numbers were about a quarter too high, and absorption near the edge was often only half the measured."}, "notes": ["The onsets rest on HSE06's gap, which is too narrow in such halides, and leave out excitons, which lower a real edge and so take back part of that error. In our tests on five, that gap lay from 1.5 eV under the measured edge of absorption to 0.3 above it.", "Coordinates of k are in the reciprocal axes of the conventional cell.", "The remaining notes are on the crystal's structure and ground state.", "The gap of a halide in r²SCAN+rVV10 is typically 25 to 35% too narrow, by our tests."], "structure": {"cell": {"a": 10.087, "b": 10.965, "c": 10.044, "beta": 113}, "sites": [["Na", "4e", 0, 0.0774, 0.25], ["Ca", "4c", 0.25, 0.25, 0], ["Ge", "4e", 0, 0.4908, 0.25], ["Br", "4e", 0, 0.809, 0.25], ["Br", "8f", 0.0081, 0.3276, 0.0748], ["Br", "8f", 0.2033, 0.0132, 0.0956]], "relaxed_in": "r²SCAN+rVV10", "starting_structure": "a calculated one from the Alexandria database"}, "values": {"refractive_index_at_long_wavelengths": 1.93, "electronic_permittivity": 3.72, "refractive_index_at_589_nm": 2.0, "refractive_index_at_589_nm_by_polarisation": {"along b": 1.96, "at 16° from c": 1.96, "at 39° from a": 2.08}, "birefringence_at_long_wavelengths": 0.095, "birefringence_at_589_nm": 0.12, "abbe_number": 17, "onset_of_direct_absorption_at_1_per_μm_eV": 4.12, "onset_above_band_gap_eV": 0.09, "onset_of_direct_absorption_at_10_per_μm_eV": 4.25, "direct_absorption_at_589_nm_per_μm": 0, "efficiency_of_an_ideal_solar_cell_0.5_μm_thick_by_direct_absorption_percent": 0.0}, "ground_state": {"method": "r²SCAN+rVV10", "program": "dft", "energy_above_hull_meV_per_atom": 77, "magnetic_order": "none"}, "notes_on_the_results": {"notes": ["Every transition is moved up by 0.59 eV, which makes the least direct gap 4.12 eV, as in HSE06. The band gap in HSE06 is 4.03 eV, and without phonons nothing is absorbed between the two.", "The transition across r²SCAN+rVV10's least direct gap, at a point near k = (0.31, 0.43, −0.52), is weak: its Kane energy 2|p|²/m is 0.35 eV, as a mean over polarisations. The first transition at that point whose mean Kane energy is 1 eV or more lies 0.27 eV higher.", "The polarisations' onsets lie close together: their spread, from where one reaches 1 per μm to where all do, is 0.03 eV.", "Up to 11 eV, the mean ε₂, smoothed by 0.1 eV, has peaks of 3.9 at 4.7 eV, 3.8 at 6.3 eV and 4.1 at 8.0 eV."]}, "run_times": {"this_property": ["HSE06 single point with band energies (16 atoms, 12 k-points, bands at 5 k-points): 22 s on 16 vCPUs (Intel Xeon).", "r²SCAN+rVV10 single point with independent-particle optics (16 atoms, 32 k-points, 16-point k-mesh for the optics, 167 bands, k·p interpolation between the k-points): 2.2 min on 4 vCPUs (Intel Xeon).", "r²SCAN+rVV10 single point with independent-particle optics (16 atoms, 32 k-points, 1 k-point for the optics, 53 empty bands): 77 s on 4 vCPUs (Intel Xeon).", "Together these used 20 vCPU-minutes."]}}